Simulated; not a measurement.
{"what": "The passage of one Rh atom through graphene with a single C vacancy, at 2% biaxial tension.", "series": ["Metals through graphene with a single C vacancy, at 2% biaxial tension (the metal changes)", "Rh through graphene with a single C vacancy, under biaxial tension (the strain changes)"], "method": "Plane-wave PAW DFT in our DFT code, with a smooth cutoff about 450 eV, Gaussian smearing of 0.05 eV, a dipole correction and a search for lower electronic states at each minimum and top. Structures, and every value that names no other method, are from r²SCAN+rVV10 on a shifted 2×2 k-mesh, at its own lattice constant. The values of HSE06+rVV10, rev-vdW-DF2, RPBE are single points at those structures, and not their own minima or saddles. HSE06's rVV10 has our DFT code's own fitted damping. RPBE has no dispersion. Each value under energies includes the change that r²SCAN+rVV10 gave on a shifted 4×4 k-mesh. The periodic cell is neutral, with one guest, and the sheet free-standing, with no substrate, metal film or field. Energies are static, with no zero-point or thermal terms, and with collinear spin and no spin–orbit coupling.", "search": "The learned potential PET-MAD-S 1.6 proposed the structures: it dropped the atom on up to ten spots of each face (or of one, where they're alike) and put it at 16 random places in the sheet, all within 2.3 Å of the defect's middle, and relaxed 10 ways through, of which 1 had its minima relaxed in DFT. The minima and tops given here were then relaxed in r²SCAN+rVV10, with every atom free and the cell fixed, the tops by a climbing elastic band. The atom was also dropped into the widest channel in r²SCAN+rVV10 itself. The path is the lowest over all those hops, which may be joined through copies by symmetry. Hops that looked far lower than the highest weren't climbed. No path was tried on which the atom stays behind in place of one of the sheet's, so a lower route may exist.", "lab_check": "The barriers are unchecked, as we found no measured one for a metal's passage through a known opening. Against related measurements, mostly on supported sheets or bulk crystals, r²SCAN+rVV10 missed two of our marks. Taking a top under the free atom's energy plus 0.3 eV as passable, it gave 4 of 5 reported outcomes (3 of them inferred with DFT's help), but not the only one that was blocked, Au at bilayer silica. For K on graphene it gave a binding 46% (0.46 eV) stronger, and a height just over 7% lower, than those on graphite, against marks of 25% and 7%. It met our marks on 6 bond lengths in graphene's holes (1.2% off on average; 4 are EXAFS fits of N-doped carbon powders) and on adatoms' sites and magnetism (5 of 6 right, but not Co's site).", "known_errors": "The search can miss a lower path or minimum. A second one, with other random starts and twice the effort, moved 5 of 58 random cases' barriers by over 0.1 eV: one down by 0.4 eV (53%), and four up by 8 to 14%. Another learned potential led DFT to a barrier over 0.1 eV lower in 2 of 27 (by 4 to 5%), and to such a deeper minimum in 1 of 28 (by 7% of its binding). Cells about twice as large moved 10 barriers by 0.05 eV on average (1.5% of their mean, but 45% of the smallest), and their binding energies by up to 7%, though the cases that depend most on the k-mesh weren't among them. In 4 cases VASP, on the same structures, differed by up to 0.02 eV in the barrier (at most 8%) and up to 0.13 eV in the binding energy (29% of that one).", "definitions": "A minimum counts if the guest has pulled none of the sheet's atoms from its place and lies within 3.1 Å of the defect's axis, or else only where no other was found. A landing is the lowest such one that an atom dropped from that side relaxed into, which can lie within the sheet, or at which the proposed paths stopped at over 0.5 Å from the middle on that side, if the way from there has the same top. A barrier is the path's top over that landing, so it leaves out the energy to get away again afterwards. The binding energy is the free atom's and the empty sheet's, less that of the deepest minimum that counts, which needn't lie on the path. A height is over the sheet's middle plane, as that lies about the atom. The solid metal is fcc Rh.", "empty_sheet": {"cell": "C71", "unstrained_lattice_constant_A": 2.455, "faces_are_alike": true, "widest_straight_channel_radius_to_the_nuclei_A": 1.55, "buckling_A": 0.01, "cell_moment_muB": {"r²SCAN+rVV10": 2.0, "HSE06+rVV10": 2.0, "rev-vdW-DF2": 2.0, "RPBE": 2.0}, "work_function_of_the_upper_face_eV": 4.54, "about": "This is the lowest form that was found from starts near the plain cut. One whose atoms have hopped to other sites could be lower.", "largest_move_as_the_opening_relaxed_A": 0.15}, "free_atom_moment_muB": {"r²SCAN+rVV10": 3.0, "HSE06+rVV10": 3.0, "rev-vdW-DF2": 3.0, "RPBE": 3.0}, "outcome": "In r²SCAN+rVV10 the opening holds the atom 7.0 eV more tightly than the perfect sheet does, so getting away costs more than passing.", "energies": {"barrier_from_above_eV": {"r²SCAN+rVV10": 2.86, "HSE06+rVV10": 2.96, "rev-vdW-DF2": 2.88, "RPBE": 3.21}, "binding_energy_eV": {"r²SCAN+rVV10": 8.59, "HSE06+rVV10": 8.53, "rev-vdW-DF2": 8.96, "RPBE": 7.94}, "top_over_the_free_atom_eV": {"r²SCAN+rVV10": -5.73, "HSE06+rVV10": -5.57, "rev-vdW-DF2": -6.07, "RPBE": -4.73}, "deepest_minimum_over_the_solid_metal_eV": {"r²SCAN+rVV10": -2.8}, "top_over_the_solid_metal_eV": {"r²SCAN+rVV10": 0.06}, "deepest_minimum_over_an_adatom_on_the_perfect_sheet_eV": {"r²SCAN+rVV10": -6.98, "HSE06+rVV10": -7.05, "rev-vdW-DF2": -6.98, "RPBE": -6.83}, "top_over_an_adatom_on_the_perfect_sheet_eV": {"r²SCAN+rVV10": -4.13, "HSE06+rVV10": -4.1, "rev-vdW-DF2": -4.1, "RPBE": -3.62}}, "agreement": {"barrier_from_above": "The 4 functionals span 0.35 eV (12% of r²SCAN+rVV10's value), and agree on the sign.", "binding_energy": "The 4 functionals span 1.02 eV (12% of r²SCAN+rVV10's value), and agree on the sign.", "top_over_the_free_atom": "The 4 functionals span 1.34 eV (23% of r²SCAN+rVV10's value), and agree on the sign."}, "rates": {"about": "log₁₀ of the passages a second of an atom at the upper landing, by Arrhenius's law with an assumed, and not calculated, attempt frequency of 10¹³ per second. It leaves out getting away on the far side, and the atom's leaving by easier ways.", "at_100_C": {"r²SCAN+rVV10": -25.6, "HSE06+rVV10": -27.0, "rev-vdW-DF2": -25.9, "RPBE": -30.4, "spread_in_decades": 4.7}, "at_400_C": {"r²SCAN+rVV10": -8.4, "HSE06+rVV10": -9.2, "rev-vdW-DF2": -8.6, "RPBE": -11.0, "spread_in_decades": 2.6}}, "landing_from_above": {"height_A": 1.13, "nearest_neighbours_A": {"C": [1.88, 1.88, 1.88]}, "guest_hirshfeld_moment_muB": 0.3, "guest_bader_charge_e": 0.46, "largest_move_of_a_sheet_atom_A": 0.35, "cell_moment_muB": {"r²SCAN+rVV10": 1.0, "HSE06+rVV10": 1.0, "rev-vdW-DF2": 1.0, "RPBE": 1.0}, "work_function_of_the_upper_face_eV": 4.12}, "top_of_the_path": {"height_A": 0.0, "nearest_neighbours_A": {"C": [1.77, 1.77, 1.77]}, "guest_hirshfeld_moment_muB": 0.04, "guest_bader_charge_e": 0.29, "largest_move_of_a_sheet_atom_A": 0.26, "cell_moment_muB": {"r²SCAN+rVV10": 0.0, "HSE06+rVV10": 1.0, "rev-vdW-DF2": 0.0, "RPBE": 0.0}, "about_the_moments": "On the finer k-mesh r²SCAN+rVV10 gives the cell 0.46 μB, so these moments, and the splitting of any levels, come partly from the coarser one.", "work_function_of_the_upper_face_eV": 4.75, "energy_of_bending_the_sheet_alone_eV": 1.16}, "path": {"about": "From above to below, in r²SCAN+rVV10, without the finer mesh. Energies count from the landing from above, and the images' include the smearing's entropy.", "steps": [{"minimum_eV": 0.0, "height_A": 1.13, "nearest_neighbours_A": {"C": [1.88, 1.88, 1.88]}}, {"hop": "climbed", "top_eV": 2.88, "images_height_A": [1.13, 0.93, 0.0, -0.94, -1.13], "images_eV": [0.0, 0.29, 2.88, 0.28, 0.0], "images_cell_moment_muB": [1.0, 1.0, 1.0, 1.0, 1.0]}, {"minimum_eV": 0.0, "height_A": -1.13, "nearest_neighbours_A": {"C": [1.88, 1.88, 1.88]}}], "crosses_this_far_from_the_axis_A": 0.0}, "structures": {"about": "Cartesian positions in Å, from r²SCAN+rVV10, of the guest and of 24 of the sheet's atoms about its way.", "cell": [[15.023, 0.0, 0.0], [-7.512, 13.01, 0.0], [0.0, 0.0, 14.0]], "empty": ["C 1.31 -0.76 0.00", "C -1.23 2.18 0.00", "C 0.05 1.59 0.00", "C -1.24 3.63 0.00", "C 1.23 -2.16 0.00", "C 2.50 -2.89 0.00", "C 2.49 0.01 0.00", "C 3.75 -0.72 0.00", "C 1.28 2.21 0.00", "C 2.52 1.47 0.00", "C 0.01 4.36 0.00", "C 1.27 3.66 0.00", "C 3.75 -2.16 0.00", "C 3.76 2.17 0.00", "C -3.77 -0.74 0.00", "C -3.77 -2.18 0.00", "C -2.53 -2.93 0.00", "C -2.50 -0.02 0.00", "C -1.35 -0.83 0.00", "C -3.74 2.16 0.00", "C -2.49 1.44 0.00", "C 0.00 -4.34 0.00", "C -1.28 -2.21 0.00", "C -0.01 -2.92 0.00"], "landing_from_above": ["Rh 0.00 0.00 1.31", "C 1.40 -0.81 0.34", "C -1.27 2.22 0.15", "C 0.00 1.61 0.34", "C -1.26 3.65 0.02", "C 1.29 -2.21 0.15", "C 2.53 -2.92 0.01", "C 2.56 -0.01 0.15", "C 3.79 -0.73 0.02", "C 1.27 2.22 0.15", "C 2.52 1.46 0.13", "C 0.00 4.36 -0.01", "C 1.26 3.65 0.02", "C 3.77 -2.18 -0.01", "C 3.76 2.17 0.02", "C -3.79 -0.73 0.01", "C -3.77 -2.18 -0.01", "C -2.53 -2.92 0.01", "C -2.56 -0.01 0.15", "C -1.40 -0.81 0.34", "C -3.76 2.17 0.02", "C -2.52 1.46 0.12", "C 0.00 -4.34 0.02", "C -1.29 -2.21 0.15", "C 0.00 -2.91 0.12"], "top_of_the_path": ["Rh 0.00 0.00 0.00", "C 1.54 -0.89 0.01", "C -1.30 2.28 0.00", "C 0.00 1.77 0.00", "C -1.28 3.70 0.00", "C 1.32 -2.26 0.00", "C 2.56 -2.96 0.00", "C 2.62 -0.01 0.00", "C 3.84 -0.74 0.00", "C 1.30 2.28 0.00", "C 2.54 1.46 0.00", "C 0.00 4.39 0.00", "C 1.28 3.70 0.00", "C 3.80 -2.19 0.00", "C 3.77 2.18 0.00", "C -3.84 -0.74 0.00", "C -3.80 -2.19 0.00", "C -2.56 -2.96 0.00", "C -2.62 -0.02 0.00", "C -1.53 -0.89 0.00", "C -3.77 2.18 0.00", "C -2.54 1.46 0.00", "C 0.00 -4.35 0.00", "C -1.32 -2.26 0.00", "C 0.00 -2.93 0.00"]}, "run_times": ["relaxation with r²SCAN+rVV10 in our DFT code (2 atoms): 4 s on 8 vCPUs (AMD EPYC).", "starting structures, relaxed by the learned potential PET-MAD-S 1.6 (71 atoms): 61 s on 4 vCPUs (AMD EPYC).", "r²SCAN+rVV10 relaxations in our DFT code, with searches for lower electronic states, 17 runs (71 to 72 atoms): 139 to 906 s each on 16 vCPUs (AMD EPYC, Intel Xeon).", "a search for resting places and paths, by the learned potential PET-MAD-S 1.6 (72 atoms): 498 s on 8 vCPUs (AMD EPYC).", "r²SCAN+rVV10 climbing elastic band in our DFT code, with a search for lower electronic states at its top (72 atoms): 473 s on 16 vCPUs (AMD EPYC).", "single points in our DFT code, with searches for lower electronic states, by r²SCAN+rVV10, rev-vdW-DF2, RPBE, 4 runs (1 to 72 atoms): 60 to 807 s each on 16 vCPUs (AMD EPYC, Intel Xeon).", "HSE06+rVV10 single point in our DFT code, started from r²SCAN+rVV10's, with searches for lower electronic states, 4 runs (1 to 72 atoms): 14 to 39 s each on one H200.", "single points in our DFT code, with searches for lower electronic states, by r²SCAN+rVV10 (71 atoms): 116 s on 16 vCPUs (AMD EPYC).", "r²SCAN+rVV10 relaxation of the solid metal in our DFT code (1 atoms): 10 s on 8 vCPUs (AMD EPYC)."]}